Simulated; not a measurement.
{"material": "amorphous Zr₆₇W₂₈Ir₅", "nominal_atomic_percent": {"Ir": 5.0, "W": 28.0, "Zr": 67.0}, "how_its_cells_were_made": "The learned potential PET-MAD-S 1.6 cooled 6 melts of about 100 atoms (starting temperature 2300 to 2700 K) at 19 to 54 K/ps, with its pressure corrected to DFT's, to 45% of their starting temperature, and then to 300 K in a few ps. VASP, in r²SCAN at one k-point, without spin, then relaxed each glass's atoms and volume at 0 K. So fast a quench leaves more disorder than a real glass has, and the composition may really crystallise or unmix.", "cell": "Number 1 of 6. One cell's values scatter about the glass's.", "atoms_in_the_cell": {"Ir": 4, "W": 28, "Zr": 66}, "structure": {"method": "A learned potential's quench, relaxed in r²SCAN by VASP.", "cubic_cell_side_angstrom": 12.701, "positions_angstrom": {"Ir": [[9.29, 12.15, 8.53], [0.45, 0.46, 6.84], [10.93, 10.9, 3.09], [4.7, 6.08, 2.33]], "W": [[5.26, 11.59, 10.57], [12.27, 5.1, 4.18], [0.09, 10.67, 1.2], [12.18, 6.48, 11.69], [1.49, 10.05, 9.32], [1.13, 5.08, 10.02], [4.72, 1.75, 4.48], [10.74, 3.52, 2.6], [2.35, 1.53, 3.34], [2.35, 9.15, 4.87], [6.68, 0.17, 4.73], [1.97, 2.15, 0.58], [8.09, 5.42, 5.56], [4.58, 8.7, 3.26], [3.7, 7.94, 0.72], [0.87, 8.11, 0.63], [12.11, 5.94, 1.6], [5.94, 5.63, 6.99], [8.79, 3.43, 10.92], [4.05, 9.91, 9.15], [8.55, 1.08, 6.15], [10.75, 12.16, 0.37], [5.95, 4.21, 9.34], [7.64, 9.48, 11.8], [5.19, 8.82, 11.39], [0.89, 3.66, 2.36], [2.37, 9.73, 2.29], [2.31, 12.28, 1.57]], "Zr": [[4.06, 11.61, 4.04], [2.07, 6.68, 2.92], [6.89, 7.94, 1.11], [2.44, 7.54, 10.73], [10.66, 6.56, 6.52], [7.15, 10.19, 9.17], [3.34, 4.7, 7.96], [12.36, 8.49, 3.39], [12.34, 9.51, 11.15], [2.53, 11.21, 6.85], [10.5, 1.24, 10.75], [5.44, 12.4, 7.32], [8.48, 4.6, 8.22], [5.42, 7.27, 9.03], [7.45, 12.65, 11.83], [6.88, 10.22, 3.58], [6.8, 7.23, 4.18], [10.8, 1.91, 7.84], [2.33, 4.03, 4.74], [7.74, 1.5, 9.09], [7.49, 6.04, 11.07], [0.56, 0.04, 11.79], [0.82, 11.66, 4.08], [10.91, 11.98, 5.77], [6.25, 2.7, 6.67], [3.93, 6.81, 5.38], [1.97, 5.35, 0.2], [0.67, 2.28, 9.4], [2.65, 7.92, 7.7], [9.76, 7.59, 10.22], [12.55, 7.32, 8.86], [9.13, 1.98, 0.78], [5.3, 4.48, 4.5], [9.73, 10.78, 10.97], [9.96, 3.5, 5.57], [4.85, 1.74, 9.39], [2.81, 1.67, 6.64], [0.87, 6.83, 5.81], [9.65, 8.98, 4.59], [3.08, 3.38, 10.95], [9.74, 5.17, 0.17], [6.19, 0.88, 2.01], [7.77, 3.0, 3.66], [5.2, 10.66, 0.99], [5.25, 9.45, 6.26], [0.2, 4.22, 7.12], [12.25, 1.04, 1.97], [4.05, 3.49, 1.77], [2.59, 10.38, 12.02], [4.05, 0.61, 12.3], [2.67, 12.64, 9.5], [12.11, 11.92, 8.88], [12.21, 3.39, 12.42], [6.29, 2.92, 11.96], [10.47, 8.44, 0.74], [9.69, 6.1, 3.21], [4.87, 5.82, 11.96], [7.99, 7.8, 7.19], [12.51, 2.09, 4.84], [8.1, 10.95, 6.29], [0.06, 9.65, 6.54], [8.53, 11.05, 1.43], [6.99, 4.97, 1.54], [9.49, 0.59, 3.47], [10.28, 9.57, 7.92], [11.07, 4.56, 9.75]]}}, "density": {"method": "The volume that VASP's r²SCAN gave after the learned potential's quench.", "known_error": "Against 31 measured amorphous metals it was 3% high on average, and its root-mean-square error in a change was 9%.", "g_per_cm3": 9.68}, "resistivity": {"method": "Calculated by the Kubo–Greenwood formula, in r²SCAN without spin, by our plane-wave PAW DFT code, at 500 eV on a shifted 3×3×3 mesh. The formula's delta function is broadened to a half-width of 0.1 eV at 1/e of its height. The conductivity is averaged over the axes. The structure is VASP's relaxed one, with no thermal motion, so the temperature enters only by the Fermi function. Spin–orbit coupling, localisation beyond the cell, and a real sample's impurities, voids and surfaces are left out.", "known_error": "It narrowly missed our bar on 93 measured amorphous metals with under 40% of Mn, Fe and Co. It was about 10% low on average, and the root-mean-square error of the logarithm was 26% (32% among films), against 53% for one constant. By a split made afterwards, the 71 that are based on transition metals give 21% against 28%, with 83% of clearly different pairs in the right order, where our bar is 85%. All ten that measure over 300 µΩ cm came out at 0.4 to 0.7 of that. Only one of the 93 held nitrogen, and none was a boride or phosphide of an early transition metal.", "cautions": ["Some of these results are doubtful; see the notes after them."], "at_300_k_microohm_cm": 159.0, "at_other_broadenings_microohm_cm": {"0.05 eV": 164.0, "0.2 eV": 152.0, "0.4 eV": 144.0}, "notes_on_the_results": {"cautions": ["In this cell, the program found no broadening at which the conductivity is level at 300 K.", "Among the checked alloys that were calculated at 100 to 200 µΩ cm, one constant did as well as this method (22%), so a small difference from another such alloy may not be real."]}}, "density_of_states": {"method": "Our sums over the same levels, in r²SCAN without spin, by our plane-wave PAW DFT code, each broadened by exp(−x²/s²) with s = 0.15 eV, and counting both spins.", "known_error": "It wasn't checked against measurements. A measured Sommerfeld coefficient is larger than the bare one, by the electrons' coupling to vibrations and spins.", "at_the_fermi_level_per_ev_and_atom": 0.95}, "run_times": ["r²SCAN ground state and Kubo–Greenwood sums in our DFT code (98 atoms): 482 s on 16 vCPUs (Intel Xeon)."]}